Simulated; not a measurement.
{"formula": "AcAg2Zn3", "space_group": "P6/mmm", "property": "electric field gradients and quadrupole couplings", "method": {"name": "r²SCAN", "program": "dft", "known_error": "In our tests on 74 crystals, 83 quadrupole couplings of various elements lay typically 10% from the measured ones, and within 25% four times in five, though small ones can be far off."}, "notes": ["The gradients are for atoms at rest. Vzz is the tensor's principal value of largest size. A coupling is the size of eQVzz/h, for the isotope's tabulated quadrupole moment Q (Stone, IAEA, INDC(NDS)-0833, 2021).", "We haven't compared a gradient at Ac with measurement, so the known error doesn't cover it.", "The values leave out spin–orbit coupling."], "caution": "Some of these results are doubtful; see the notes after them.", "structure": {"cell": {"a": 5.593, "c": 4.467}, "sites": [["Ac", "1a", 0, 0, 0], ["Ag", "2c", "1/3", "2/3", 0], ["Zn", "3g", 0.5, 0, 0.5]], "relaxed_in": "r²SCAN", "starting_structure": "a guess, made by putting other elements into another crystal's structure, and relaxing or resizing it with learned potentials"}, "values": {"sites": {"Ac": {"Vzz_1e21_V_per_m2": 9.79, "asymmetry": 0.0}, "Ag": {"Vzz_1e21_V_per_m2": -7.68, "asymmetry": 0.0}, "Zn": {"Vzz_1e21_V_per_m2": -2.97, "asymmetry": 0.24, "Vzz_axis": "along c", "isotope": "67Zn", "quadrupole_coupling_size_MHz": 8.75, "highest_NQR_line_MHz": 2.6}}}, "ground_state": {"method": "r²SCAN", "program": "dft", "energy_above_hull_meV_per_atom": 2, "magnetic_order": "none"}, "notes_on_the_results": {"notes": ["At Ac and Ag, a coarser mesh of k-points may change the gradient by up to a quarter, or by 0.04 × 10²¹ V/m² where it is small."]}, "run_times": {"this_property": ["r²SCAN single point with electric field gradients (6 atoms, 4,050 k-points): 17 s on 16 vCPUs (Intel Xeon).", "r²SCAN single point with electric field gradients (6 atoms, 2,016 k-points): 19 s on 4 vCPUs (Intel Xeon).", "Together these used 5.8 vCPU-minutes."]}}